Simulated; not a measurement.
{"formula": "Sc3ZrSn2", "space_group": "P-4m2", "property": "altermagnetism and spin splitting", "method": {"name": "r²SCAN", "program": "dft", "known_error": "Its classing of a given order agreed with a second analysis for all 137 antiferromagnets in our tests, so it is as sure as the calculated order and structure."}, "notes": ["In the calculated order, spins are opposed in half of the Zr–Zr pairs at 4.26 Å and in all at 6.02 Å. The real crystal's pattern can be another.", "The values leave out spin–orbit coupling.", "The remaining notes are on the crystal's structure and ground state.", "r²SCAN can give a metal moments that are too large, or that the real one lacks, and can choose the wrong order."], "values": {"is_altermagnet": false, "largest_spin_moment_within_a_sphere_μB": 0.58}, "structure": {"cell": {"a": 4.257, "c": 7.885}, "sites": [["Sc", "1a", 0, 0, 0], ["Sc", "2g", 0, 0.5, 0.3379], ["Zr", "1b", 0.5, 0.5, 0], ["Sn", "2g", 0, 0.5, 0.7186]], "relaxed_in": "r²SCAN", "starting_structure": "a calculated one from the Alexandria database"}, "ground_state": {"method": "r²SCAN", "program": "dft", "energy_above_hull_meV_per_atom": 28, "magnetic_order": "antiferromagnetic"}, "notes_on_the_results": {"notes": ["It isn't an altermagnet, since a translation takes one spin's atoms to the other's, which makes the two spins' bands the same at every k-point. None of the orders that were searched is one."]}}